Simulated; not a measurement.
{"formula": "C14H20MnN2O14", "space_group": "P-1", "property": "magnetic ground state among collinear orders", "method": {"name": "r²SCAN+U+rVV10 (U = 1.7 eV on Mn)", "program": "dft", "known_error": "On oxides and halides with a U in our tests, it told rightly whether a magnet has a net moment or is an antiferromagnet in 158 of 184, missed measured ordered moments by 0.3 μB on average, and gave an order to 10 of 11 that really have none. Its competing phases and elements may have used any of our builds. Put on one zero, their energies agreed within 0.13 meV per atom in nine of ten, but about one magnetic run in fifty ended in another state."}, "notes": ["The moments are spins alone, and a site's is that within a sphere whose radius is about 0.4 of its atom's shortest bond.", "In our tests on oxides of divalent Mn or Ni, the gap in r²SCAN with a U was mostly too narrow, by up to 1.8 eV."], "caution": "Some of these results are doubtful; see the notes after them.", "structure": {"cell": {"a": 7.229, "b": 7.186, "c": 10.471, "alpha": 90.79, "beta": 92.1, "gamma": 120.85}, "sites": [["N", "2i", 0.2196, 0.6873, 0.3038], ["H", "2i", 0.0824, 0.3105, 0.8261], ["H", "2i", 0.139, 0.8677, 0.8185], ["H", "2i", 0.1361, 0.2087, 0.5323], ["H", "2i", 0.1583, 0.7168, 0.5509], ["H", "2i", 0.2619, 0.4448, 0.9334], ["H", "2i", 0.2764, 0.8335, 0.9298], ["H", "2i", 0.392, 0.2646, 0.7147], ["H", "2i", 0.4168, 0.7788, 0.7304], ["H", "2i", 0.4959, 0.77, 0.047], ["H", "2i", 0.4472, 0.2328, 0.0935], ["Mn", "1a", 0, 0, 0], ["C", "2i", 0.1842, 0.1792, 0.2821], ["C", "2i", 0.2904, 0.2253, 0.5153], ["C", "2i", 0.3115, 0.7311, 0.5335], ["C", "2i", 0.3438, 0.2137, 0.3897], ["C", "2i", 0.3695, 0.7194, 0.4099], ["C", "2i", 0.433, 0.2581, 0.6169], ["C", "2i", 0.4577, 0.7661, 0.6336], ["O", "2i", 0.0275, 0.1986, 0.3077], ["O", "2i", 0.05, 0.6804, 0.3279], ["O", "2i", 0.1665, 0.2968, 0.8962], ["O", "2i", 0.2184, 0.1303, 0.1712], ["O", "2i", 0.2212, 0.9268, 0.9022], ["O", "2i", 0.2658, 0.6695, 0.195], ["O", "2i", 0.43, 0.7111, 0.9626]], "relaxed_in": "r²SCAN+U+rVV10 (U = 1.7 eV on Mn)", "starting_structure": "a measured one from the Crystallography Open Database"}, "values": {"magnetic_order": "ferromagnetic", "kind_of_order_is_decided_in_this_method": false, "net_moment_μB_per_formula_unit": 5.0, "magnetisation_T": 0.12, "site_moments_μB": {"Mn": 4.29}}, "ground_state": {"method": "r²SCAN+U+rVV10", "program": "dft", "energy_above_hull_meV_per_atom": 263}, "notes_on_the_results": {"notes": ["Its volume ends 7% smaller than in the measured structure from which it began. The calculation leaves out thermal and zero-point expansion.", "The magnetic order is undecided, since the lowest states are too close to rank with confidence. One of them has opposed spins and no net moment, and the values are for another. The spins lie 7.1 Å or more apart and hardly couple, so they would be paramagnetic at all but the lowest temperatures.", "This is the lowest state found from eight collinear starts. With the full k-points, and relaxed only where that promised a gain, the best other state, in which the share of Mn–Mn pairs that are opposed is none at 7.11 Å, all at 7.19 Å and all at 10.47 Å, lies within 0.1 meV per Mn of it."]}}